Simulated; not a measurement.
{"material": "amorphous Zr₅₅Ta₃₁Nb₇Ti₇ oxide", "nominal_atomic_percent": {"Nb": 2.19, "O": 68.65, "Ta": 9.72, "Ti": 2.19, "Zr": 17.24}, "how_its_cells_were_made": "The learned potential PET-MAD-S 1.6 cooled 6 melts of about 100 atoms (starting temperature 3700 to 4400 K) at 81 to 98 K/ps, with its pressure corrected to DFT's, to 45% of their starting temperature, and then to 300 K in a few ps. VASP, in r²SCAN+rVV10 without spin, then relaxed each glass's atoms and volume at 0 K. Springs kept the hot anions from pairing. So fast a quench leaves more disorder than a real glass has, and the composition may really crystallise or unmix.", "cell": "Number 3 of 6. One cell's values scatter about the glass's.", "atoms_in_the_cell": {"Nb": 3, "O": 68, "Ta": 9, "Ti": 2, "Zr": 17}, "structure": {"method": "A learned potential's quench, last relaxed in r²SCAN+rVV10 by our DFT code.", "cubic_cell_side_angstrom": 10.817, "positions_angstrom": {"Nb": [[3.33, 2.77, 3.1], [8.88, 0.01, 8.61], [0.42, 3.19, 1.63]], "O": [[5.47, 2.72, 9.92], [6.72, 6.85, 1.59], [1.38, 2.51, 3.12], [8.66, 7.06, 3.74], [3.8, 6.22, 1.14], [6.97, 3.66, 7.61], [1.67, 9.82, 5.06], [7.75, 1.17, 3.5], [3.67, 10.81, 3.36], [4.23, 1.71, 1.63], [5.8, 5.0, 10.79], [1.58, 3.91, 7.29], [9.91, 4.15, 2.58], [5.2, 2.12, 3.93], [4.73, 8.75, 6.43], [2.39, 3.3, 1.08], [0.99, 1.06, 7.02], [0.34, 5.74, 4.58], [8.41, 4.44, 10.68], [1.46, 10.48, 2.28], [1.34, 7.45, 7.0], [7.03, 10.72, 8.61], [7.47, 8.37, 10.37], [8.13, 8.58, 7.31], [5.58, 4.83, 5.27], [7.04, 1.2, 0.99], [9.34, 6.64, 0.91], [3.24, 7.93, 4.56], [8.05, 9.34, 4.82], [10.17, 1.68, 1.35], [0.17, 3.42, 10.4], [6.63, 5.96, 8.67], [6.71, 7.49, 5.49], [0.85, 7.78, 3.22], [5.06, 10.12, 1.26], [5.64, 9.76, 4.29], [10.33, 9.51, 8.77], [8.78, 10.45, 10.66], [2.75, 5.81, 5.7], [7.87, 3.15, 5.22], [3.01, 0.28, 10.56], [4.57, 3.06, 7.37], [9.36, 1.69, 9.03], [2.29, 9.8, 8.07], [10.47, 8.45, 5.45], [9.32, 6.79, 9.36], [7.26, 9.72, 2.07], [3.01, 8.75, 0.69], [7.0, 0.86, 6.04], [5.03, 9.47, 9.38], [3.09, 2.8, 5.01], [6.4, 3.97, 2.18], [9.78, 4.38, 8.39], [0.74, 8.14, 0.07], [8.83, 5.8, 6.27], [0.7, 5.43, 1.13], [9.88, 9.34, 2.01], [10.05, 0.36, 4.02], [2.2, 2.1, 8.95], [4.46, 5.82, 7.51], [1.08, 5.78, 9.42], [9.75, 2.59, 6.51], [3.9, 4.48, 3.02], [5.29, 6.83, 3.51], [9.42, 0.05, 6.71], [3.05, 7.38, 9.28], [3.88, 0.44, 6.2], [3.53, 4.48, 9.43]], "Ta": [[10.21, 5.29, 10.22], [0.34, 9.67, 3.45], [5.38, 4.53, 8.68], [5.29, 5.58, 2.03], [8.69, 1.34, 5.29], [1.47, 7.12, 5.12], [8.71, 7.61, 5.79], [3.72, 9.82, 5.03], [3.25, 9.28, 9.57]], "Ti": [[3.19, 10.42, 1.45], [8.61, 4.09, 6.9]], "Zr": [[2.41, 5.69, 7.82], [9.71, 8.51, 10.65], [6.93, 8.14, 3.34], [5.82, 2.99, 5.68], [6.93, 3.2, 0.48], [2.15, 6.73, 0.2], [6.57, 10.09, 10.67], [4.74, 6.62, 5.56], [3.43, 2.53, 10.41], [0.25, 2.71, 8.36], [6.61, 9.6, 6.37], [2.79, 2.12, 6.82], [8.85, 0.33, 1.99], [5.78, 0.55, 2.79], [0.61, 9.86, 6.99], [10.22, 6.12, 2.8], [7.4, 6.38, 10.45]]}}, "density": {"method": "The volume that VASP's r²SCAN+rVV10 gave after the learned potential's quench.", "known_error": "It was 4% from the measured density (root mean square) in 45 oxide glasses and dense films.", "g_per_cm3": 6.09}, "thermal_conductivity": {"method": "Calculated by the harmonic theory of Allen and Feldman, in r²SCAN+rVV10 without spin, by our plane-wave PAW DFT code. That relaxed the cell's atoms again at its volume, to 0.003 eV/Å, and found its force constants by perturbation theory, at 500 eV and Γ. They were interpolated to 4×4×4 wavevectors, with the long-ranged forces of the Born charges. A mode's diffusivity sums its couplings to the others by the heat flux, and we gave that sum's delta function a Gaussian's standard deviation of 1.2 meV, which is four spacings of the lower half of the modes. The modes have Bose–Einstein statistics, and the structure is frozen at every temperature. Anharmonicity, the long free paths of sound waves, any electrons' heat and a film's interfaces are left out.", "known_error": "It usually reads low, and it failed its check on films. For about 55 bulk oxide glasses at room temperature, it gave a median 0.8 of the measured value, and 0.65 to 1.1 for eight in ten. About a quarter of those were measured as diffusivities, which we multiplied by our own heat capacities. For 19 oxide and nitride films the median was 0.8 too, but that range was 0.5 to 1.6, and it predicted the changes between one laboratory's films no better than assuming none. In–Zn and In–Ga–Zn oxides read 0.45 to 0.75, and no oxide of Hf or Zr could be checked. Other temperatures are nearly unchecked, and the cold values can be much lower still, as Si₃N₄'s was at 100 K.", "at_300_k_w_per_m_k": 0.872, "along_x_y_and_z_at_300_k_w_per_m_k": [1.02, 0.799, 0.8], "by_temperature_w_per_m_k": {"100 K": 0.409, "150 K": 0.582, "200 K": 0.71, "250 K": 0.804, "300 K": 0.872, "400 K": 0.958, "500 K": 1.01, "600 K": 1.04}}, "dielectric_response": {"method": "Perturbation theory in r²SCAN+rVV10 by our DFT code, on a shifted 2×2×2 mesh, with the ions' part from the harmonic modes at Γ. One soft mode can dominate that part in a cell.", "known_error": "These weren't themselves checked against measurements. In 356 oxide cells both constants were a median 2% above those of a method in VASP, whose static constant erred by about 25% against measured oxides. That one was 1.6 to 1.8 times too high for five of nine films with much La or Zr, and only 0.4 to 0.6 of the four highest measured constants, those of Nb₂O₅, SrTa₂O₆, LaLuO₃ and a bismuth borate.", "electronic_dielectric_constant": 4.66, "static_dielectric_constant": 21.4, "mean_born_charges_e": {"Nb": 5.71, "O": -2.52, "Ta": 5.98, "Ti": 5.1, "Zr": 5.3}}, "run_times": ["r²SCAN+rVV10 relaxation, perturbation theory with a field and Allen–Feldman sums in our DFT code (99 atoms): 582 s on 16 vCPUs (AMD EPYC)."]}